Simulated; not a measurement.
{"formula": "Ga3AsS3", "space_group": "Cm", "property": "electronic permittivity and Born charges", "method": {"name": "HSE06 perturbation theory, with the ions held, on the structure from r²SCAN", "program": "dft", "known_error": "In our tests of HSE06 on 19 crystals without moments, the electronic permittivity was typically 2% from the measured one, and at worst 35% too low."}, "notes": ["The indices and the reflectance, at normal incidence, hold well below the gap and above the vibrations, and the polarisability is by Clausius and Mossotti's relation. A single permittivity is a mean over directions, and the single index and the reflectance follow from the mean electronic permittivity. The principal indices are listed lowest first, and the birefringence is their spread.", "Tensors have x along a and y in the plane of a and b, and a Born tensor is that of the atom at its site's listed position, with a row for each direction of the field. An element's sites are numbered in the structure's order.", "The structure's stability wasn't tested in HSE06.", "The remaining notes are on the crystal's structure and ground state.", "The gap in r²SCAN is typically 20 to 30% too narrow, by our tests."], "caution": "Some of these results are doubtful; see the notes after them.", "values": {"electronic_permittivity": 6.25, "refractive_index": 2.5, "principal_refractive_indices": [2.45, 2.503, 2.544], "birefringence": 0.094, "reflectance_below_the_gap": 0.184, "electronic_polarisability_Å3_per_formula_unit": 24.0, "electronic_permittivity_tensor": [[6.2, 0, -0.11], [0, 6.47, 0], [-0.11, 0, 6.07]], "born_charges_e": [{"site": "Ga1", "mean": 2.42, "tensor": [[2.06, 0, 0.54], [0, 2.54, 0], [-0.5, 0, 2.65]]}, {"site": "Ga2", "mean": 2.56, "tensor": [[3.12, 0, -0.22], [0, 2.75, 0], [-0.05, 0, 1.82]]}, {"site": "Ga3", "mean": 2.53, "tensor": [[2.27, 0, -0.6], [0, 2.7, 0], [0.32, 0, 2.63]]}, {"site": "As", "mean": -1.62, "tensor": [[-1.43, 0, -0.06], [0, -1.88, 0], [0.04, 0, -1.55]]}, {"site": "S1", "mean": -1.71, "tensor": [[-2.66, 0, 0.27], [0, -1.03, 0], [0.38, 0, -1.42]]}, {"site": "S2", "mean": -2.0, "tensor": [[-2.33, 0, -0.35], [0, -2.46, 0], [-0.56, 0, -1.21]]}, {"site": "S3", "mean": -2.18, "tensor": [[-1.03, 0, 0.42], [0, -2.61, 0], [0.37, 0, -2.9]]}]}, "structure": {"cell": {"a": 12.757, "b": 3.783, "c": 6.638, "beta": 99.28}, "sites": [["Ga", "2a", 0, 0, 0], ["Ga", "2a", 0.2238, 0, 0.7624], ["Ga", "2a", 0.4926, 0, 0.4969], ["As", "2a", 0.418, 0, 0.8096], ["S", "2a", 0.1756, 0, 0.0666], ["S", "2a", 0.6749, 0, 0.5527], ["S", "2a", 0.9311, 0, 0.3077]], "relaxed_in": "r²SCAN", "starting_structure": "a calculated one, made by putting other elements into a structure from the Materials Project or the Crystallography Open Database and relaxing it with the learned potential PET-OMat"}, "ground_state": {"method": "r²SCAN", "program": "dft", "energy_above_hull_meV_per_atom": 22, "magnetic_order": "none"}, "notes_on_the_results": {"notes": ["Those differ slightly, which adds to the error of any difference between the runs, and can by itself fail a check.", "The field's k-mesh was a little too coarse. So HSE06's response is corrected by two thirds of the change that r²SCAN shows from that mesh to a converged one, since HSE06's electronic permittivity changed by about that share in our tests. Uncorrected, the mean electronic permittivity is 6.11.", "Where the gap without exact exchange is narrow or closed, as it is here, HSE06's electronic permittivity can be far off."]}, "run_times": {"this_property": ["HSE06 single point (7 atoms, 60 k-points): 16 s on 16 vCPUs (AMD EPYC).", "HSE06 DFPT permittivity and Born charges with their ground state (7 atoms, 60 k-points): 11 min on 16 vCPUs (AMD EPYC).", "r²SCAN DFPT permittivity and Born charges with their ground state (7 atoms, 60 k-points): 41 s on 16 vCPUs (AMD EPYC).", "r²SCAN DFPT permittivity and Born charges with their ground state (7 atoms, 128 k-points, 432-point k-mesh for the density and further k-points of its own for the field's response): 62 s on 16 vCPUs (AMD EPYC).", "Together these used 3.6 vCPU-hours."]}}